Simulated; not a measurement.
{"formula": "Y4Ru3Au", "space_group": "P4/mmm", "property": "Bader charges", "method": {"name": "r²SCAN, with Bader's analysis of the density", "program": "our DFT code", "known_error": "In our tests on over 100 crystals, our DFT code's and VASP's mean charges of an element differed by 0.01 e in the median, and by about 0.3 e at most, in perchlorates, where our DFT code's match a calculation with all the electrons."}, "notes": ["Sites are numbered by element in the order of the structure's list, and are given only where an element's atoms differ by 0.05 e or more.", "A Bader charge is not an oxidation state: in a salt it's usually smaller, and in an alloy it also counts how the atoms share the space.", "Our own script averages the atoms' charges, and gives any maximum of the density on a bond between two like atoms of a non-metal or metalloid to those atoms.", "Electrons between the atoms, as in an electride, count as an atom's unless the density has a maximum there.", "The values leave out spin–orbit coupling."], "caution": "The crystal's structure or ground state is in some doubt; see the notes after the results.", "values": {"mean_charges_e": {"Y": 1.56, "Ru": -1.58, "Au": -1.51}, "charges_of_unlike_sites_e": {"Ru1": -1.62, "Ru2": -1.48, "Ru3": -1.63}, "mean_basin_volumes_Å3": {"Y": 14.6, "Ru": 25.8, "Au": 26.9}}, "structure": {"cell": {"a": 4.857, "c": 6.895}, "sites": [["Y", "4i", 0, 0.5, 0.2418], ["Ru", "1a", 0, 0, 0], ["Ru", "1b", 0, 0, 0.5], ["Ru", "1c", 0.5, 0.5, 0], ["Au", "1d", 0.5, 0.5, 0.5]], "relaxed_in": "r²SCAN", "starting_structure": "a calculated one from the Alexandria database"}, "ground_state": {"method": "r²SCAN", "program": "our DFT code", "energy_above_hull_meV_per_atom": 19, "magnetic_order": "none"}, "notes_on_the_results": {"notes": ["The remaining notes are on the crystal's structure and ground state.", "Another structure of this formula, one built by analogy with a form of Y₄AuZn₃, in space group P4/mmm too but with its atoms arranged differently, lies 14 meV per atom below the crystal."]}, "run_times": {"this_property": ["Our DFT code, r²SCAN single point with Bader charges (8 atoms, 490 k-points): 14 s on 4 vCPUs (Intel Xeon)."]}}